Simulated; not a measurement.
{"formula": "FeSbS", "space_group": "P2_1/c", "property": "surface energy and band edges", "of": {"face": "(0 1 0)", "termination": "SbS, with Fe at 0.70 Å beneath it as cut"}, "method": {"name": "r²SCAN on a slab, with HSE06 for the band edges that are marked so", "program": "dft", "known_error": "In our tests on ten faces, ionisation energies were on average 0.4 eV off in HSE06 and 0.8 in r²SCAN, and up to 1.1 and 1.7 too low (MgO), and seven faces' affinities 0.3 and 0.4 eV off on average, and up to 0.9 and 1.2; the surface energy is untested."}, "notes": ["The slab has no spin, so any moment that Fe would take up at the face is left out.", "The band edges are the crystal's own, and leave out the face's states in the gap.", "The slab is bare and stoichiometric. A learned potential (PET-OMat) chose its cut and starting positions, from which r²SCAN relaxed it, with its middle held. A reconstruction may have been missed.", "The values leave out spin–orbit coupling."], "caution": "Some of these results are doubtful; see the notes after them.", "values": {"surface_energy_J_per_m2": 1.02, "ionisation_energy_eV": 5.09, "electron_affinity_eV": 4.24, "ionisation_energy_hse06_eV": 5.29, "electron_affinity_hse06_eV": 3.98, "gap_at_face_eV": 0.21, "filled_surface_states_above_valence_top_eV": 0.29, "empty_surface_states_below_conduction_bottom_eV": 0.35, "tensile_surface_stress_averaged_over_directions_N_per_m": 0.6, "outer_atoms_move_out_from_slab_middle_A": {"Sb": 0.13, "S": -0.01}}, "structure": {"cell": {"a": 6.018, "b": 5.908, "c": 5.996, "beta": 112.19}, "sites": [["Fe", "4e", 0.1986, 0.0169, 0.1972], ["Sb", "4e", 0.3527, 0.6319, 0.1305], ["S", "4e", 0.1415, 0.137, 0.8288]], "relaxed_in": "r²SCAN", "starting_structure": "a measured one from the Crystallography Open Database", "slab": {"atoms": 36, "thickness_A": 17.7, "surface_cell": {"a": 6.02, "b": 6.0, "gamma": 112.2}}}, "ground_state": {"method": "r²SCAN", "program": "dft", "energy_above_hull_meV_per_atom": 114, "magnetic_order": "none"}, "notes_on_the_results": {"notes": ["The band edges in HSE06 rest on its gap for the crystal, of 1.31 eV. If this gap lies between the filled and the empty d levels of Fe, HSE06 may overstate it, since in pyrite it sets such levels over 1 eV farther apart than GW does (Zhang and Jiang, 2021, Front. Chem. 9, 747972).", "The cut breaks 6.0 Fe–S (2.26 Å) and 6.0 Fe–Sb (2.54 Å) bonds per nm², besides 6.0 Sb–S (3.26 Å) contacts, for the two new faces together.", "The remaining notes are on the crystal's structure and ground state.", "Without spin–orbit coupling, a narrow gap in r²SCAN of a compound of Sb, Te, Hg or Tl can be too wide as well as too narrow."]}, "run_times": {"this_property": ["The learned potential PET-OMat, first guess at the structure, which DFT may not use (12 atoms): 14 s on 4 vCPUs (AMD EPYC).", "The learned potential PET-OMat, screening and relaxations of candidate slabs, 3 runs (at most 128 atoms): from 42 s (1 face) to 3.4 min (15 faces) on 16 vCPUs (Intel Xeon), summing to 4.8 min.", "r²SCAN relaxation in a fixed cell, 2 runs (24 atoms, 16 k-points, cell with vacuum, 6 steps): 49 to 61 s each on 4 vCPUs.", "r²SCAN relaxation in a fixed cell, 4 runs (cell with vacuum): from 11 s (24 atoms, 49 k-points, 3 steps) to 62 s (36 atoms, 42 k-points, 5 steps) on 16 vCPUs (AMD EPYC), summing to 2.5 min.", "r²SCAN relaxation in a fixed cell, 2 runs (24 atoms, cell with vacuum): 4 s (42 k-points, 5 steps) and 4 s (16 k-points, 6 steps) on one H100 GPU.", "r²SCAN single point, 8 runs: from 19 s (12 atoms, 150 k-points) to 2.6 min (24 atoms, 25 k-points, cell with vacuum) on 4 vCPUs, summing to 9.3 min.", "r²SCAN single point, 4 runs (cell with vacuum): from 13 s (24 atoms, 16 k-points) to 1.9 min (36 atoms, 100 k-points) on 16 vCPUs, summing to 3.9 min.", "r²SCAN single point with band energies, 2 runs (36 atoms, cell with vacuum): 64 s (25 k-points, bands at 29 k-points) and 87 s (100 k-points, bands at 28 k-points) on 16 vCPUs (AMD EPYC).", "r²SCAN single point with band energies, 2 runs (12 atoms, bands at 1 k-point): 16 s (80 k-points) and 17 s (96 k-points) on 4 vCPUs (AMD EPYC).", "HSE06 single point with band energies (12 atoms, 80 k-points, bands at 4 k-points): 42 s on 16 vCPUs (AMD EPYC).", "HSE06 single point, 4 runs: from 57 s (12 atoms, 80 k-points) to 31 min (24 atoms, 16 k-points, cell with vacuum) on 16 vCPUs (AMD EPYC), summing to 65 min.", "Together these used 22 vCPU-hours and 7 s of an H100.", "These runs were for 3 cuts of its faces together."]}}